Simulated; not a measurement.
{"formula": "Ba2AsSe3Br", "space_group": "Pnma", "property": "self-trapping of a carrier as a small polaron", "of": {"carrier": "hole"}, "method": {"name": "r²SCAN+rVV10 supercell at one k-point, searched from several distortions in PBEsol, with the carrier's self-interaction avoided by taking its energy from an orbital of the distorted, neutral cell and its forces from a run with a twentieth of it", "program": "VASP 6.6.1, with our DFT code for the permittivities", "known_error": "In 34 cases in oxides and halides, of which only three were free holes, it agreed with measurement on whether a carrier traps itself."}, "notes": ["A starting distortion around a single atom was calculated for Se, Br and As, and for no other element.", "Only a few of the crystal's bonds and sites were distorted, so a trap elsewhere isn't ruled out.", "The remaining notes are on the crystal's structure and ground state.", "The gap in r²SCAN+rVV10 is typically 20 to 30% too narrow, by our tests."], "structure": {"cell": {"a": 12.281, "b": 7.091, "c": 9.993}, "sites": [["Ba", "4c", 0.1291, 0.25, 0.1421], ["Ba", "4c", 0.1592, 0.25, 0.6901], ["As", "4c", 0.4117, 0.25, 0.9715], ["Se", "4c", 0.395, 0.25, 0.2089], ["Se", "8d", 0.209, 0.0017, 0.4175], ["Br", "4c", 0.4479, 0.25, 0.6081]], "relaxed_in": "r²SCAN+rVV10", "starting_structure": "a calculated one from the Open Quantum Materials Database"}, "values": {"trapping_energy_eV": 0.0}, "ground_state": {"method": "r²SCAN+rVV10", "program": "our DFT code", "energy_above_hull_meV_per_atom": 0, "magnetic_order": "none"}, "notes_on_the_results": {"notes": ["The supercell has 56 atoms, and its images lie 12.3 Å apart. In that cell, at one mean-value k-point, away from Γ, VASP relaxed six starting distortions with PBEsol, in which none bound the hole, and then the likeliest of them with r²SCAN+rVV10. In r²SCAN+rVV10, at that k-point, the undistorted cell's highest filled orbital is 93% on Se, counting only what lies within spheres about the atoms.", "No self-trapped hole was found. From the likeliest starting structure it spread too far to count as localised in both functionals, even when the forces that it exerts on the atoms were artificially increased. So the trapping energy is given as 0. A large polaron, wider than the cell, isn't ruled out."]}, "run_times": {"this_property": ["Our DFT code, r²SCAN single point (28 atoms, 12 k-points): 19 s on 4 vCPUs (Intel Xeon).", "Our DFT code, r²SCAN single point (28 atoms, 54 k-points): 11 s on 16 vCPUs (AMD EPYC).", "Our DFT code, r²SCAN single point with band energies, 2 runs (28 atoms, 12 k-points): 33 s (bands at 26 k-points) and 52 s (bands at 49 k-points) on 16 vCPUs (Intel Xeon).", "Our DFT code, r²SCAN DFPT Γ-point phonons, permittivity and Born charges with their ground state (28 atoms, 24 k-points, 72-point k-mesh for the density and further k-points of its own for the field's response): 9.6 min on 16 vCPUs (Intel Xeon).", "Our DFT code, r²SCAN DFPT Γ-point phonons with their ground state (28 atoms, 72 k-points): 7.7 min on 16 vCPUs (Intel Xeon).", "pydefect, finite-size charge corrections, 3 runs: 2 s each on 4 vCPUs (Intel Xeon), summing to 6 s."]}}